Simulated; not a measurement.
{"formula": "InAl4Sb5", "space_group": "Imm2", "property": "band gap under pressure", "method": {"name": "r²SCAN+rVV10, from cells of slightly less and more volume with the shape and atoms relaxed, at 0 K", "program": "dft", "known_error": "In our tests of r²SCAN on nine mostly stiff crystals without moments, the gap's dE/d ln V was on average 1.0 eV from the measured one and its dE/dP 7 meV per GPa, though a soft crystal's error per GPa can be many times that."}, "notes": ["The slopes leave out spin–orbit coupling, which can change them.", "The remaining notes are on the crystal's structure and ground state.", "The gap in r²SCAN+rVV10 is typically 20 to 30% too narrow, by our tests.", "With spin–orbit coupling a gap in r²SCAN+rVV10 is usually too narrow, so it needn't be nearer the real one than the gap without."], "values": {"gap_slope_with_pressure_meV_per_GPa": -19.3, "gap_slope_with_log_volume_eV": 1.06, "least_direct_gap_slope_with_log_volume_eV": 1.63, "hydrostatic_bulk_modulus_GPa": 54.8}, "structure": {"cell": {"a": 4.402, "b": 22.027, "c": 6.228}, "sites": [["In", "2a", 0, 0, 0], ["Al", "4d", 0, 0.2022, 0.0002], ["Al", "4d", 0, 0.3975, 0.9989], ["Sb", "2b", 0, 0.5, 0.2243], ["Sb", "4d", 0, 0.1053, 0.2563], ["Sb", "4d", 0, 0.3, 0.2546]], "relaxed_in": "r²SCAN+rVV10", "starting_structure": "a calculated one, made by putting other elements into a structure from the Materials Project or the Crystallography Open Database and relaxing it with the learned potential PET-OMat"}, "ground_state": {"method": "r²SCAN+rVV10", "program": "dft", "energy_above_hull_meV_per_atom": 3, "band_gap_eV": 1.28, "band_gap_with_spin_orbit_eV": 1.11, "magnetic_order": "none"}, "notes_on_the_results": {"notes": ["With 2% less and more volume (steps of 0.02 in ln V), and the shape and atoms relaxed, the pressure changes by +1.14 and −1.05 GPa, which is a bulk modulus of 54.8 GPa. Each 1% of volume changes a by 0.34%, b by 0.34% and c by 0.33%.", "The r²SCAN+rVV10 gap changes by −19 meV when squeezed and by +23 meV when stretched, so dE/d ln V is 1.06 eV and dE/dP is −19.3 meV per GPa.", "The least direct gap changes by −30 meV when squeezed and by +35 meV when stretched, so its dE/d ln V is 1.63 eV and its dE/dP is −29.7 meV per GPa."]}, "run_times": {"this_property": ["r²SCAN+rVV10 relaxation in a fixed cell, 6 runs (10 atoms, 120 k-points): from 24 s (1 step) to 57 s (3 steps) on 16 vCPUs, summing to 4.1 min.", "r²SCAN+rVV10 single point with band energies, 3 runs (10 atoms, bands at 32 k-points): from 28 s to 38 s (both of those: 25 k-points) on 4 vCPUs, summing to 95 s.", "Together these used 72 vCPU-minutes."]}}